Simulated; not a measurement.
{"formula": "BiNiNbO5", "space_group": "P-1", "property": "magnetic ordering temperature, exchange couplings and magnons", "method": {"name": "r²SCAN+U (U = 2.4 eV on Ni) fit to collinear orders' energies, with a classical Monte Carlo", "program": "The DFT code and UppASD 6.0.2", "known_error": "On oxides and fluorides with a U it was mostly too low, and came within a quarter of the measured ordering temperature for 7 of 9 in our first test but only 1 of 11 in a second, where it gave 0.1 to 2 times the measured one, and it was far too high for a ferromagnetic iodide."}, "notes": ["The couplings are from the energies of collinear orders, with the relaxed crystal held. 22 runs were made, in cells of up to 32 atoms. The k-meshes have 24 to 45 points.", "The magnons are from linear spin-wave theory without anisotropy.", "The Curie–Weiss temperature is much rougher than an ordering temperature, and can have the wrong sign where couplings compete.", "A coupling's neighbours are the number of such pairs that an atom of its first site has, on average.", "With the same couplings, quantum spins S would have mean-field and Curie–Weiss temperatures (S + 1)/S times as large as these classical ones.", "With a U the couplings and magnons may still be too strong. Classical spins order too low, which can hide that in the temperature.", "The values leave out spin–orbit coupling.", "The remaining notes are on the crystal's structure and ground state.", "In our tests on oxides of divalent Mn or Ni, the gap in r²SCAN with a U was mostly too narrow, by up to 1.8 eV.", "With spin–orbit coupling a gap in r²SCAN+U is usually too narrow, so it needn't be nearer the real one than the gap without.", "r²SCAN+U can choose the wrong magnetic order, or give one to a crystal that really has none."], "caution": "Some of these results are doubtful; see the notes after them.", "structure": {"cell": {"a": 5.277, "b": 6.916, "c": 7.211, "alpha": 111.46, "beta": 106.23, "gamma": 94.67}, "sites": [["Bi", "2i", 0.0965, 0.2581, 0.037], ["Ni", "2i", 0.3354, 0.871, 0.757], ["Nb", "2i", 0.3315, 0.3045, 0.6012], ["O", "2i", 0.0643, 0.2767, 0.3554], ["O", "2i", 0.2282, 0.1462, 0.7408], ["O", "2i", 0.2683, 0.9964, 0.0515], ["O", "2i", 0.3739, 0.7666, 0.4628], ["O", "2i", 0.4416, 0.5929, 0.7896]], "relaxed_in": "r²SCAN+U (U = 2.4 eV on Ni)", "starting_structure": "a calculated one from the Open Quantum Materials Database"}, "values": {"neel_temperature_K": 4.8, "mean_field_temperature_K": 10, "curie_weiss_temperature_K": 0.46, "model_keeps_the_order": true, "magnon_bandwidth_meV": 3.9, "fastest_magnon_speed_km_per_s": 0.8, "slowest_magnon_speed_km_per_s": 0.35, "mean_spins_with_what_they_induce_μB": {"Ni": 2.0}, "chief_couplings": [{"pair": "Ni–Ni", "distance_Å": 3.16, "neighbours": 1, "spins": "parallel", "J_meV": 1.06}, {"pair": "Ni–Ni", "distance_Å": 5.28, "neighbours": 2, "spins": "opposed", "J_meV": -0.18}, {"pair": "Ni–Ni", "distance_Å": 5.28, "neighbours": 1, "spins": "parallel", "J_meV": 0.13}, {"pair": "Ni–Ni", "distance_Å": 5.28, "neighbours": 1, "spins": "opposed", "J_meV": 0.03}, {"pair": "Ni–Ni", "distance_Å": 5.33, "neighbours": 1, "spins": "parallel", "J_meV": 0.17}, {"pair": "Ni–Ni", "distance_Å": 5.6, "neighbours": 1, "spins": "opposed", "J_meV": -0.94}, {"pair": "Ni–Ni", "distance_Å": 5.85, "neighbours": 1, "spins": "opposed", "J_meV": 0.05}, {"pair": "Ni–Ni", "distance_Å": 6.92, "neighbours": 2, "spins": "parallel", "J_meV": 0.03}, {"pair": "Ni–Ni", "distance_Å": 7.21, "neighbours": 2, "spins": "opposed", "J_meV": -0.03}, {"pair": "Ni–Ni", "distance_Å": 7.27, "neighbours": 1, "spins": "parallel", "J_meV": -0.04}]}, "ground_state": {"method": "r²SCAN+U", "program": "dft", "energy_above_hull_meV_per_atom": 75, "magnetic_order": "antiferromagnetic"}, "notes_on_the_results": {"notes": ["Some of its fitted couplings may be false, so none of these values can be relied on.", "They are fitted to E = −Σ J e·e over pairs of unit vectors, so a positive J favours parallel spins. There are 10 couplings, out to 7.3 Å, which take in those of longer bonds. The fit has no separate term for one bond within that reach, at 6.66 Å, so its coupling is either missing or taken in by others. The fit misses the energies by 0.02 meV per spin, where those energies span 2.2 meV per spin.", "All of one atom's couplings add up to: Ni +2.66 meV. In such a sum each counts as positive where it favours this order. In the model, parallel spins lie 1.3 meV per spin above this order, with the structure held.", "In the model this order is stable against every small turn, so no spiral, canting or other order lies lower.", "The fit has strong couplings of opposite signs at about 5.3 Å. They may stand in for a longer bond that it lacks, in which case its ordering temperature and magnons may be far off.", "The remaining notes are on the crystal's structure and ground state.", "The ground state's band edges weren't searched for again with spin–orbit coupling, so its gap with that may be too wide."]}, "run_times": {"this_property": ["r²SCAN+U single point, 22 runs (spin-polarised): from 11 s (16 atoms, 45 k-points) to 37 s (32 atoms, 36 k-points) on 16 vCPUs (AMD EPYC), summing to 7.6 min.", "UppASD, classical Heisenberg Monte Carlo temperature scan with the model's ground state and spin waves (4 spins and 26 couplings per cell, supercells of some thousands of spins): 21 s on 16 vCPUs (AMD EPYC).", "Together these used 2.1 vCPU-hours."]}}